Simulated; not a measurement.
{"formula": "Pb2WO5", "space_group": "C2/m", "property": "electronic permittivity and Born charges", "method": {"name": "HSE06 perturbation theory, with the ions held, on the structure from r²SCAN", "program": "dft", "known_error": "In our tests of HSE06 on 19 crystals without moments, the electronic permittivity was typically 2% from the measured one, and at worst 35% too low."}, "notes": ["Those differ slightly, which adds to the error of any difference between the runs, and can by itself fail a check.", "The indices and the reflectance, at normal incidence, hold well below the gap and above the vibrations, and the polarisability is by Clausius and Mossotti's relation. A single permittivity is a mean over directions, and the single index and the reflectance follow from the mean electronic permittivity. The principal indices are listed lowest first, and the birefringence is their spread.", "Tensors have x along a and y in the plane of a and b, and a Born tensor is that of the atom at its site's listed position, with a row for each direction of the field. An element's sites are numbered in the structure's order.", "The structure's stability wasn't tested in HSE06.", "The values leave out spin–orbit coupling.", "The remaining notes are on the crystal's structure and ground state.", "In a wide-gap oxide of Ti, V, Nb, Ta, Mo or W, the gap in r²SCAN is typically 0 to 15% below the measured edge of absorption, by our tests.", "With spin–orbit coupling a gap in r²SCAN is usually too narrow, so it needn't be nearer the real one than the gap without."], "caution": "Some of these results are doubtful; see the notes after them.", "values": {"electronic_permittivity": 4.03, "refractive_index": 2.01, "principal_refractive_indices": [1.964, 1.987, 2.068], "birefringence": 0.105, "reflectance_below_the_gap": 0.112, "electronic_polarisability_Å3_per_formula_unit": 16.9, "electronic_permittivity_tensor": [[4.0, 0, -0.2], [0, 3.95, 0], [-0.2, 0, 4.14]], "born_charges_e": [{"site": "Pb1", "mean": 3.35, "tensor": [[3.51, 0, -0.33], [0, 3.63, 0], [-0.67, 0, 2.91]]}, {"site": "Pb2", "mean": 3.03, "tensor": [[3.19, 0, -0.04], [0, 2.87, 0], [-0.23, 0, 3.05]]}, {"site": "W", "mean": 4.17, "tensor": [[4.2, 0, -0.56], [0, 3.62, 0], [0.46, 0, 4.7]]}, {"site": "O1", "mean": -2.69, "tensor": [[-2.13, 0, -0.02], [0, -3.25, 0], [-0.08, 0, -2.7]]}, {"site": "O2", "mean": -1.97, "tensor": [[-4.05, 0, -0.49], [0, -1.05, 0], [-0.63, 0, -0.81]]}, {"site": "O3", "mean": -2.11, "tensor": [[-1.04, 0, 0.15], [0, -1.05, 0], [0.03, 0, -4.24]]}, {"site": "O4", "mean": -1.89, "tensor": [[-1.84, -1.07, 0.64], [-0.98, -2.38, 0.58], [0.56, 0.77, -1.45]]}]}, "structure": {"cell": {"a": 14.28, "b": 5.835, "c": 7.381, "beta": 113.32}, "sites": [["Pb", "4i", 0.0111, 0, 0.253], ["Pb", "4i", 0.3649, 0, 0.8864], ["W", "4i", 0.3315, 0, 0.3396], ["O", "4g", 0, 0.2471, 0], ["O", "4i", 0.2008, 0, 0.304], ["O", "4i", 0.411, 0, 0.599], ["O", "8j", 0.1446, 0.2568, 0.7801]], "relaxed_in": "r²SCAN", "starting_structure": "a calculated one from the Materials Project"}, "ground_state": {"method": "r²SCAN", "program": "dft", "energy_above_hull_meV_per_atom": 5, "magnetic_order": "none"}, "notes_on_the_results": {"notes": ["The field's k-mesh was a little too coarse. So HSE06's response is corrected by two thirds of the change that r²SCAN shows from that mesh to a converged one, since HSE06's electronic permittivity changed by about that share in our tests. Uncorrected, the mean electronic permittivity is 3.98."]}, "run_times": {"this_property": ["HSE06 single point (16 atoms, 10 k-points): 10 s on 16 vCPUs (AMD EPYC).", "HSE06 DFPT permittivity and Born charges with their ground state (16 atoms, 10 k-points): 6.0 min on 16 vCPUs (AMD EPYC).", "r²SCAN DFPT permittivity and Born charges with their ground state (16 atoms, 10 k-points): 1.8 min on 4 vCPUs (AMD EPYC).", "r²SCAN DFPT permittivity and Born charges with their ground state (16 atoms, 36 k-points, further k-points of its own for the field's response): 2.0 min on 4 vCPUs (Intel Xeon Platinum 8259CL).", "Together these used 1.9 vCPU-hours."]}}